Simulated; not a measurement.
{"material": "amorphous SiO₂/largely crystalline HfO₂ with an oxide layer of 50% Be and 50% P, at 3.6×10¹⁴ cations/cm²", "family": "thinner and thicker dipole layers between amorphous silica and largely crystalline hafnia", "design": {"dopant": "P", "codopant": "Be", "share": 50, "cations": 4}, "added_cations_1e14_per_cm2": {"Be": 1.81, "P": 1.81}, "method": "Learned potentials made this structure. NEP89 quenched the two films, and PET-MAD relaxed them, and then, with every mass set to 25 u, melted the middle of the stack at 5000 K, held it at 3200 K for 4.5 ps, cooled it to 1400 K in 9 ps and then to 100 K, and relaxed it. r²SCAN at 500 eV (PAW, Γ point, dipole correction) then relaxed it for up to 12 steps, towards 0.12 eV/Å. Atoms tagged 0 stayed where the potentials put them, and those tagged 2 moved as one body. The undoped stacks' and crystalline oxides' values were calculated beforehand in the DFT code, with the same PAW files. A threshold shift is the vacuum step of a blank, which is the same stack with a layer of HfO₂, less this stack's. In trials with P alone, at eight cations a cell, no chain of bonds joined the silica to the hafnia in 3 of 16 cells. The shift of such a cell is that of two separate faces with the oxide between them, and not of a bonded gate stack. The blank's layer has as many cations as this one. What HSE06 adds to the blank is taken from a blank with eight. No cell was tested for whether bonds still join the silica to the hafnia.", "check_against_measurements": "At this dose the method failed its check. With La, Al and Y, mean shifts from the blank were 0.165 V off, where predicting no shift gives 0.166, though the three came out in the measured order. From the stack with no layer, which wasn't the check's zero, they were 0.05 V off. The measured values were interpolated or scaled from other doses, and the other elements and quantities are unchecked at this one. No measured shift was compared for Be. No measured shift was compared for P.", "limits": "There is no silicon channel, gate metal or fixed charge, and the layer was put at the interface by hand. The potentials have no explicit long-range electrostatics. PET-MAD's energies favour large dipoles more than r²SCAN's do, so it probably exaggerates differences between layers. The slab's free faces can set its gap. The melt's height is fixed by an assumed volume for each oxide, which the added thickness mostly repeats.", "note": "This is one small glass. Its step scatters from glass to glass by 0.6 to 1.2 V, depending on the layer, so only the mean of many is a prediction. A state's shares are as the DFT code divides it among the atoms, and another division would give other shares.", "zero_of_the_shifts": "The blank only adds HfO₂ to HfO₂, which should shift nothing, yet its vacuum step lies 0.21 ± 0.05 V from that of the stack with no layer, for an unknown cause. So the zero of these shifts is unsure by about that much, and those from the blank were mostly more negative than the measured ones. This layer's mean shift is negative from the blank and positive from the stack with no layer, so the calculation doesn't show which way it moves a threshold.", "threshold_shift_of_all_cells_V": {"mean": -0.17, "standard_error": 0.089, "cells": 127, "mean_from_the_stack_with_no_layer": 0.041}, "r2SCAN": {"vacuum_step_hafnia_less_silica_eV": -1.367, "slab_gap_eV": 4.157, "highest_filled_state_shares": {"O": 0.96, "Si": 0.03, "Hf": 0.02, "Be": 0.0, "P": 0.0}, "lowest_empty_state_shares": {"O": 0.47, "Si": 0.01, "Hf": 0.52, "Be": 0.0, "P": 0.0}, "threshold_shift_V": -1.108, "largest_force_left_eV_per_angstrom": 0.112, "dopants": {"Be": {"effective_coordination_number": 2.96, "oxygen_bond_angstrom": 1.553, "share_of_its_oxygens_on_Si": 0.17, "share_of_its_oxygens_on_Hf": 0.5}, "P": {"effective_coordination_number": 3.98, "oxygen_bond_angstrom": 1.529, "share_of_its_oxygens_on_Si": 0.38, "share_of_its_oxygens_on_Hf": 0.38}}, "Si_O_Si_bridges": 43, "oxygens_on_one_Si": 11, "O_O_bonds": 0}, "structure_from_the_learned_potentials": {"cell_angstrom": [10.5, 10.5, 28.0], "elements": "O O O O O O Si Si Si O O O Si O Si Si Si Si O O O O O Si O O O Si O O Si O O O Si O O O Si O O Si O O O O O Si Si O Si O O O O O Si O O Si O Si O Si Si Si O O Si O O O O Hf Hf O Hf Hf O O Hf O O O Hf O O O O O O O Hf O Hf O O O O O Hf Hf O O O Hf Hf Hf O Hf O Hf O O O Hf O Hf O O O O O Hf O O O O O Hf O O Hf O Hf O O O Hf O O Hf Hf O O O Be O Be P O P O O O", "tags": "11001100000011010001100001110101101101101100000100001011100001010101011112222112122221212122212121222122211211112112121221211112221211111111221211111111111", "positions_angstrom": [[0.783, 4.96, 12.023], [3.089, 4.921, 10.71], [2.245, 6.961, 6.065], [9.739, 0.756, 5.278], [7.339, 1.996, 11.752], [6.957, 10.328, 10.337], [4.377, 3.445, 6.846], [8.325, 4.834, 6.627], [2.793, 5.748, 6.993], [3.972, 4.904, 6.214], [1.731, 2.239, 8.917], [9.006, 8.667, 5.606], [4.468, 10.446, 11.989], [2.114, 8.877, 14.882], [6.05, 4.673, 8.855], [7.616, 0.246, 11.823], [5.438, 9.182, 6.683], [8.047, 7.608, 6.403], [8.058, 1.578, 7.049], [1.779, 2.667, 11.391], [2.307, 7.16, 12.961], [2.16, 9.079, 7.816], [0.265, 2.458, 6.855], [9.608, 6.411, 8.638], [4.755, 3.789, 8.407], [7.029, 3.891, 9.876], [1.678, 7.364, 17.76], [10.415, 10.141, 11.231], [3.973, 8.956, 6.007], [8.649, 4.312, 11.919], [6.451, 1.424, 6.927], [8.202, 0.448, 13.409], [3.025, 3.697, 13.228], [10.213, 9.863, 7.486], [9.938, 4.777, 11.082], [10.307, 3.648, 9.975], [1.187, 9.284, 5.408], [3.952, 8.982, 12.579], [3.343, 2.134, 13.768], [9.506, 5.06, 7.739], [9.548, 6.097, 10.221], [2.211, 4.138, 11.868], [5.422, 9.258, 8.326], [1.712, 4.614, 7.465], [3.032, 2.526, 6.733], [6.487, 8.022, 6.276], [5.645, 2.652, 6.215], [3.804, 6.103, 9.817], [9.346, 2.083, 6.189], [3.34, 6.514, 8.306], [2.411, 8.58, 6.28], [6.914, 4.845, 7.474], [10.352, 1.142, 10.606], [8.411, 7.38, 8.012], [0.644, 9.323, 10.021], [8.895, 9.723, 11.439], [0.765, 2.367, 10.19], [0.404, 7.352, 8.409], [8.251, 6.157, 5.69], [1.647, 2.975, 7.487], [6.047, 0.08, 6.123], [1.862, 7.305, 14.577], [5.942, 1.275, 8.46], [7.23, 3.604, 11.467], [10.173, 9.781, 5.864], [5.701, 10.461, 9.378], [8.738, 3.546, 5.705], [4.413, 10.49, 10.384], [0.667, 8.96, 8.429], [5.966, 0.078, 12.629], [3.479, 1.062, 12.535], [2.092, 1.498, 14.638], [9.32, 2.232, 17.509], [2.046, 4.469, 21.189], [9.043, 4.463, 21.195], [0.294, 0.328, 20.898], [0.299, 7.052, 22.291], [7.508, 8.007, 18.618], [7.155, 1.149, 18.412], [7.297, 5.578, 20.91], [9.874, 6.176, 16.374], [7.297, 0.329, 20.904], [5.548, 5.909, 22.722], [0.278, 3.049, 20.706], [3.795, 1.8, 22.29], [6.694, 6.383, 18.149], [2.044, 0.66, 22.708], [4.173, 9.16, 16.831], [5.543, 3.097, 22.675], [0.519, 4.703, 16.969], [2.054, 8.352, 22.654], [3.813, 8.302, 20.702], [0.29, 1.801, 22.29], [8.971, 4.225, 19.099], [3.804, 7.055, 22.29], [7.013, 0.811, 15.888], [9.05, 8.35, 22.668], [5.924, 5.177, 14.755], [2.05, 5.913, 22.714], [2.038, 3.099, 22.656], [5.549, 9.714, 21.186], [0.276, 3.272, 18.521], [9.046, 0.654, 22.715], [3.798, 0.329, 20.896], [5.554, 8.351, 22.665], [7.353, 3.117, 18.548], [8.62, 0.378, 17.211], [5.549, 4.464, 21.198], [9.427, 7.347, 17.91], [5.637, 10.402, 17.265], [2.02, 4.415, 19.076], [6.734, 1.587, 14.1], [5.54, 0.654, 22.713], [9.122, 9.713, 18.975], [1.652, 1.884, 18.409], [7.293, 1.801, 22.297], [4.782, 2.067, 14.475], [9.045, 9.714, 21.188], [7.653, 3.339, 14.479], [9.052, 5.907, 22.719], [3.803, 3.05, 20.709], [10.46, 10.006, 16.539], [3.801, 5.576, 20.905], [3.646, 8.283, 18.473], [3.53, 3.781, 16.958], [7.375, 9.169, 17.045], [2.115, 9.55, 19.067], [9.036, 3.098, 22.673], [7.291, 3.047, 20.712], [2.047, 9.718, 21.182], [5.587, 9.167, 19.005], [0.295, 5.575, 20.904], [0.984, 10.392, 14.614], [4.119, 6.33, 18.153], [2.564, 5.432, 17.201], [4.558, 1.267, 18.06], [0.65, 10.113, 12.699], [6.783, 3.856, 16.738], [3.439, 2.714, 18.591], [5.558, 4.142, 19.057], [0.293, 8.3, 20.705], [7.301, 7.054, 22.297], [0.414, 8.837, 18.319], [7.303, 8.299, 20.707], [5.41, 5.927, 9.662], [2.711, 6.232, 15.384], [5.464, 5.538, 18.315], [3.516, 7.423, 10.769], [5.487, 5.237, 13.255], [3.674, 7.498, 12.31], [6.007, 4.204, 12.294], [7.107, 4.459, 15.371], [8.258, 5.48, 15.566], [0.278, 7.045, 14.864], [4.736, 6.575, 12.821]]}, "structure_after_r2SCAN": {"cell_angstrom": [10.5, 10.5, 28.0], "elements": "O O O O O O Si Si Si O O O Si O Si Si Si Si O O O O O Si O O O Si O O Si O O O Si O O O Si O O Si O O O O O Si Si O Si O O O O O Si O O Si O Si O Si Si Si O O Si O O O O Hf Hf O Hf Hf O O Hf O O O Hf O O O O O O O Hf O Hf O O O O O Hf Hf O O O Hf Hf Hf O Hf O Hf O O O Hf O Hf O O O O O Hf O O O O O Hf O O Hf O Hf O O O Hf O O Hf Hf O O O Be O Be P O P O O O", "tags": "11001100000011010001100001110101101101101100000100001011100001010101011112222112122221212122212121222122211211112112121221211112221211111111221211111111111", "positions_angstrom": [[0.835, 5.063, 12.036], [3.097, 5.02, 10.677], [2.245, 6.961, 6.065], [9.739, 0.756, 5.278], [7.58, 2.064, 11.618], [6.945, 10.316, 10.37], [4.377, 3.445, 6.846], [8.325, 4.834, 6.627], [2.793, 5.748, 6.993], [3.972, 4.904, 6.214], [1.731, 2.239, 8.917], [9.006, 8.667, 5.606], [4.529, 10.585, 11.988], [2.343, 9.31, 14.727], [6.05, 4.673, 8.855], [7.648, 0.338, 11.832], [5.438, 9.182, 6.683], [8.047, 7.608, 6.403], [8.058, 1.578, 7.049], [1.812, 2.759, 11.396], [2.387, 7.469, 12.837], [2.16, 9.079, 7.816], [0.265, 2.458, 6.855], [9.608, 6.411, 8.638], [4.755, 3.789, 8.407], [7.067, 3.946, 9.859], [1.882, 7.979, 17.651], [10.428, 10.222, 11.209], [3.973, 8.956, 6.007], [8.684, 4.438, 11.911], [6.451, 1.424, 6.927], [8.19, 0.608, 13.434], [3.157, 3.842, 13.157], [10.213, 9.863, 7.486], [9.997, 4.871, 11.096], [10.36, 3.733, 9.998], [1.187, 9.284, 5.408], [4.271, 9.032, 12.522], [3.428, 2.301, 13.766], [9.506, 5.06, 7.739], [9.56, 6.163, 10.225], [2.257, 4.237, 11.85], [5.422, 9.258, 8.326], [1.712, 4.614, 7.465], [3.032, 2.526, 6.733], [6.487, 8.022, 6.276], [5.645, 2.652, 6.215], [3.837, 6.176, 9.798], [9.346, 2.083, 6.189], [3.34, 6.514, 8.306], [2.411, 8.58, 6.28], [6.914, 4.845, 7.474], [10.36, 1.214, 10.571], [8.411, 7.38, 8.012], [0.623, 9.358, 10.009], [8.915, 9.807, 11.48], [0.794, 2.433, 10.201], [0.404, 7.352, 8.409], [8.251, 6.157, 5.69], [1.647, 2.975, 7.487], [6.047, 0.08, 6.123], [2.009, 7.753, 14.448], [5.942, 1.275, 8.46], [7.338, 3.65, 11.418], [10.173, 9.781, 5.864], [5.704, 10.467, 9.385], [8.738, 3.546, 5.705], [4.412, 10.61, 10.382], [0.667, 8.96, 8.429], [6.004, 0.382, 12.592], [3.498, 1.124, 12.612], [2.109, 1.832, 14.613], [9.526, 2.815, 17.401], [2.21, 5.115, 21.055], [9.207, 5.109, 21.061], [0.458, 0.974, 20.763], [0.463, 7.699, 22.156], [7.669, 8.626, 18.479], [7.373, 1.74, 18.306], [7.461, 6.224, 20.776], [9.975, 6.721, 16.251], [7.461, 0.975, 20.77], [5.712, 6.555, 22.587], [0.442, 3.696, 20.572], [3.959, 2.446, 22.156], [6.894, 7.007, 17.936], [2.208, 1.306, 22.573], [4.297, 9.851, 16.715], [5.706, 3.743, 22.54], [0.682, 5.327, 16.856], [2.218, 8.999, 22.519], [3.977, 8.948, 20.568], [0.454, 2.447, 22.155], [9.139, 4.846, 18.961], [3.968, 7.701, 22.155], [7.185, 1.431, 15.792], [9.213, 8.996, 22.533], [6.155, 5.512, 14.547], [2.214, 6.559, 22.579], [2.201, 3.745, 22.522], [5.713, 10.36, 21.051], [0.452, 3.88, 18.385], [9.209, 1.301, 22.581], [3.962, 0.975, 20.761], [5.718, 8.997, 22.531], [7.526, 3.711, 18.443], [8.791, 0.977, 17.091], [5.712, 5.11, 21.064], [9.58, 7.926, 17.778], [5.794, 11.055, 17.126], [2.19, 5.058, 18.954], [6.826, 1.981, 13.944], [5.704, 1.3, 22.579], [9.288, 10.311, 18.854], [1.858, 2.528, 18.284], [7.457, 2.447, 22.163], [4.855, 2.231, 14.501], [9.208, 10.36, 21.054], [7.885, 3.662, 14.418], [9.216, 6.553, 22.585], [3.967, 3.696, 20.574], [10.606, 10.485, 16.428], [3.965, 6.223, 20.771], [3.815, 8.932, 18.345], [3.755, 4.428, 16.853], [7.524, 9.79, 16.923], [2.263, 10.176, 18.943], [9.2, 3.744, 22.539], [7.455, 3.694, 20.578], [2.211, 10.365, 21.048], [5.746, 9.804, 18.87], [0.459, 6.221, 20.77], [1.052, 10.701, 14.531], [4.317, 6.985, 18.012], [2.745, 6.053, 17.119], [4.828, 1.944, 18.028], [0.703, 10.278, 12.64], [7.007, 4.403, 16.621], [3.638, 3.357, 18.473], [5.751, 4.804, 18.923], [0.457, 8.946, 20.57], [7.465, 7.701, 22.162], [0.575, 9.391, 18.235], [7.467, 8.945, 20.573], [5.436, 5.941, 9.653], [2.875, 6.707, 15.254], [5.657, 6.18, 18.144], [3.592, 7.559, 10.666], [5.571, 5.289, 13.141], [3.79, 7.617, 12.202], [6.091, 4.043, 12.37], [7.35, 4.856, 15.206], [8.482, 5.907, 15.317], [0.42, 7.583, 14.764], [4.738, 6.54, 12.63]]}, "run_times": ["melt and quench of 2 cells with the learned potential PET-MAD, 64 runs (155 atoms): 3,953 to 5,178 s each on 4 vCPUs (AMD EPYC).", "r²SCAN relaxation, 128 runs (155 atoms): 99 to 904 s each on 16 vCPUs (AMD EPYC, Intel Xeon).", "HSE06 single point, 3 runs (155 atoms): 358 to 512 s each on 16 vCPUs (AMD EPYC)."]}